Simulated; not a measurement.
{"material": "amorphous SiO₂/largely crystalline HfO₂ with an oxide layer of Ge, at 3.6×10¹⁴ cations/cm²", "family": "thinner and thicker dipole layers between amorphous silica and largely crystalline hafnia", "design": {"dopant": "Ge", "codopant": null, "share": 50, "cations": 4}, "added_cations_1e14_per_cm2": {"Ge": 3.63}, "method": "Learned potentials made this structure. NEP89 quenched the two films, and PET-MAD relaxed them, and then, with every mass set to 25 u, melted the middle of the stack at 5000 K, held it at 3200 K for 4.5 ps, cooled it to 1400 K in 9 ps and then to 100 K, and relaxed it. r²SCAN at 500 eV (PAW, Γ point, dipole correction) then relaxed it for up to 12 steps, towards 0.12 eV/Å. Atoms tagged 0 stayed where the potentials put them, and those tagged 2 moved as one body. The undoped stacks' and crystalline oxides' values were calculated beforehand in the DFT code, with the same PAW files. A threshold shift is the vacuum step of a blank, which is the same stack with a layer of HfO₂, less this stack's. The blank's layer has as many cations as this one. What HSE06 adds to the blank is taken from a blank with eight. No cell was tested for whether bonds still join the silica to the hafnia.", "check_against_measurements": "At this dose the method failed its check. With La, Al and Y, mean shifts from the blank were 0.165 V off, where predicting no shift gives 0.166, though the three came out in the measured order. From the stack with no layer, which wasn't the check's zero, they were 0.05 V off. The measured values were interpolated or scaled from other doses, and the other elements and quantities are unchecked at this one. No measured shift was compared for Ge.", "limits": "There is no silicon channel, gate metal or fixed charge, and the layer was put at the interface by hand. The potentials have no explicit long-range electrostatics. PET-MAD's energies favour large dipoles more than r²SCAN's do, so it probably exaggerates differences between layers. The slab's free faces can set its gap. The melt's height is fixed by an assumed volume for each oxide, which the added thickness mostly repeats.", "note": "This is one small glass. Its step scatters from glass to glass by 0.6 to 1.2 V, depending on the layer, so only the mean of many is a prediction. A state's shares are as the DFT code divides it among the atoms, and another division would give other shares.", "zero_of_the_shifts": "The blank only adds HfO₂ to HfO₂, which should shift nothing, yet its vacuum step lies 0.21 ± 0.05 V from that of the stack with no layer, for an unknown cause. So the zero of these shifts is unsure by about that much, and those from the blank were mostly more negative than the measured ones.", "threshold_shift_of_all_cells_V": {"mean": 0.013, "standard_error": 0.075, "cells": 125, "mean_from_the_stack_with_no_layer": 0.232}, "r2SCAN": {"vacuum_step_hafnia_less_silica_eV": -1.808, "slab_gap_eV": 4.128, "highest_filled_state_shares": {"O": 0.95, "Si": 0.0, "Hf": 0.04, "Ge": 0.0}, "lowest_empty_state_shares": {"O": 0.41, "Si": 0.0, "Hf": 0.54, "Ge": 0.05}, "threshold_shift_V": 0.888, "largest_force_left_eV_per_angstrom": 0.071, "dopants": {"Ge": {"effective_coordination_number": 3.96, "oxygen_bond_angstrom": 1.757, "share_of_its_oxygens_on_Si": 0.56, "share_of_its_oxygens_on_Hf": 0.44}}, "Si_O_Si_bridges": 39, "oxygens_on_one_Si": 18, "O_O_bonds": 0}, "structure_from_the_learned_potentials": {"cell_angstrom": [10.5, 10.5, 28.0], "elements": "O Si O Si O O O O O O Si O Si O O O O Si O Si O O O Si O O Si O O O O Si Si Si O O Si O Si O O O O O O O Si Si Si O Si O Si Si O Si O O O O Si O Si Si O O O O O O Si O O Hf O O Hf Hf Hf Hf O Hf O O Hf O Hf Hf Hf Hf O Hf O O O Hf O O Hf Hf O O O O O O O O O O O Hf Hf O O O O O Hf O Hf Hf O Hf Hf O O O Hf O O O O O O O Hf O O O O O O O O O O O O O O Ge O Ge Ge Ge", "tags": "011100111010010010100100011001100000111000110001110100000111101111111011211212222112122221111221122112222122121211212221211211122221121111121211111111111111", "positions_angstrom": [[3.092, 1.121, 7.679], [9.905, 8.14, 11.281], [5.203, 5.859, 10.05], [6.944, 8.69, 11.234], [2.183, 6.984, 5.888], [3.866, 6.94, 7.928], [1.718, 2.085, 9.851], [9.88, 8.529, 9.669], [2.102, 0.439, 11.886], [9.058, 6.115, 8.597], [2.727, 9.825, 10.835], [5.565, 9.463, 7.52], [1.804, 0.98, 8.644], [7.88, 5.437, 15.316], [3.583, 2.873, 5.865], [0.832, 9.074, 6.526], [8.84, 0.29, 12.9], [8.568, 6.41, 7.086], [1.952, 10.043, 9.424], [7.041, 9.083, 8.082], [3.903, 4.361, 8.162], [0.108, 6.648, 10.837], [1.005, 6.893, 8.199], [4.42, 4.039, 6.648], [9.868, 6.897, 6.197], [5.936, 7.603, 11.838], [5.581, 0.747, 10.858], [9.535, 0.22, 5.518], [8.294, 2.97, 8.147], [0.005, 2.056, 11.937], [4.244, 10.384, 10.58], [8.001, 0.454, 6.051], [0.483, 0.132, 6.253], [3.167, 1.306, 6.074], [6.786, 10.088, 5.313], [8.024, 4.979, 6.464], [1.631, 4.17, 13.478], [6.139, 4.958, 12.435], [10.403, 2.537, 15.409], [7.524, 7.674, 7.328], [7.779, 2.079, 5.872], [0.487, 0.898, 7.7], [6.97, 8.736, 9.626], [7.484, 7.021, 17.07], [7.997, 10.326, 7.58], [5.934, 3.531, 6.854], [3.774, 6.914, 6.284], [7.59, 2.311, 9.479], [1.531, 1.927, 11.48], [0.218, 8.769, 12.494], [7.532, 3.424, 6.796], [3.881, 6.153, 12.399], [3.947, 5.738, 9.035], [5.308, 9.598, 5.924], [4.627, 8.132, 5.572], [0.841, 7.464, 6.675], [4.285, 0.281, 5.506], [7.094, 3.651, 10.247], [6.273, 1.292, 9.454], [8.375, 8.174, 11.777], [8.966, 1.614, 12.01], [4.343, 5.45, 5.82], [10.284, 6.972, 9.241], [5.307, 6.129, 11.668], [8.611, 1.47, 10.417], [8.654, 8.064, 14.711], [2.206, 3.127, 12.339], [2.615, 5.743, 10.006], [6.535, 10.192, 11.664], [1.712, 0.873, 5.441], [8.512, 6.854, 15.755], [6.677, 3.245, 17.676], [3.818, 3.149, 20.68], [6.895, 10.104, 18.059], [2.26, 6.536, 17.079], [9.019, 8.395, 22.635], [1.146, 8.084, 17.114], [10.316, 3.144, 22.263], [2.404, 8.396, 21.162], [5.068, 3.144, 22.265], [6.539, 10.144, 20.873], [9.803, 9.543, 14.073], [0.275, 3.613, 14.244], [9.068, 6.644, 20.677], [9.916, 10.388, 18.726], [9.018, 1.397, 22.635], [10.315, 6.644, 22.263], [10.317, 10.143, 22.264], [7.653, 1.394, 21.159], [1.478, 3.177, 18.324], [0.966, 9.094, 15.281], [3.638, 6.421, 18.475], [7.898, 1.223, 19.053], [9.068, 10.143, 20.678], [3.77, 8.397, 22.638], [8.781, 3.131, 18.316], [2.629, 8.317, 19.003], [3.769, 4.901, 22.639], [2.403, 4.898, 21.163], [3.481, 10.174, 18.578], [0.103, 0.969, 14.821], [0.96, 4.895, 22.685], [3.769, 1.398, 22.638], [9.019, 4.896, 22.636], [1.29, 6.646, 20.874], [9.922, 6.868, 16.662], [9.069, 3.145, 20.677], [6.212, 8.394, 22.683], [2.676, 1.511, 19.109], [6.541, 3.144, 20.874], [4.859, 6.781, 16.572], [5.067, 10.144, 22.264], [4.93, 2.976, 18.679], [10.422, 4.35, 18.233], [6.211, 1.394, 22.686], [3.507, 3.176, 17.282], [1.29, 3.145, 20.876], [1.29, 10.146, 20.875], [7.654, 4.894, 21.16], [10.45, 1.817, 18.75], [2.402, 1.396, 21.163], [8.899, 6.858, 18.561], [5.13, 8.8, 18.389], [7.653, 8.395, 21.16], [6.348, 5.082, 16.659], [2.74, 4.286, 14.648], [5.196, 0.923, 18.38], [3.818, 10.146, 20.679], [5.066, 6.644, 22.263], [6.539, 6.644, 20.873], [3.819, 6.647, 20.679], [8.008, 5.022, 18.98], [3.419, 9.415, 16.502], [0.961, 8.395, 22.687], [9.118, 2.786, 16.315], [6.297, 9.574, 16.165], [1.886, 0.41, 15.762], [5.144, 5.05, 18.457], [2.53, 4.826, 19.115], [0.961, 1.394, 22.687], [1.383, 10.258, 17.647], [6.211, 4.893, 22.685], [7.786, 8.517, 19.112], [10.423, 8.309, 18.725], [1.233, 2.381, 16.415], [2.586, 8.278, 11.295], [1.367, 5.625, 12.777], [8.018, 2.76, 12.702], [5.387, 2.073, 11.815], [8.77, 10.156, 17.206], [3.424, 1.502, 15.088], [5.004, 8.518, 16.587], [5.312, 3.968, 15.407], [2.366, 6.5, 11.58], [3.77, 3.176, 15.491], [6.595, 3.384, 11.901]]}, "structure_after_r2SCAN": {"cell_angstrom": [10.5, 10.5, 28.0], "elements": "O Si O Si O O O O O O Si O Si O O O O Si O Si O O O Si O O Si O O O O Si Si Si O O Si O Si O O O O O O O Si Si Si O Si O Si Si O Si O O O O Si O Si Si O O O O O O Si O O Hf O O Hf Hf Hf Hf O Hf O O Hf O Hf Hf Hf Hf O Hf O O O Hf O O Hf Hf O O O O O O O O O O O Hf Hf O O O O O Hf O Hf Hf O Hf Hf O O O Hf O O O O O O O Hf O O O O O O O O O O O O O O Ge O Ge Ge Ge", "tags": "011100111010010010100100011001100000111000110001110100000111101111111011211212222112122221111221122112222122121211212221211211122221121111121211111111111111", "positions_angstrom": [[3.092, 1.121, 7.679], [9.967, 8.274, 11.188], [5.258, 5.893, 9.994], [7.031, 8.847, 11.239], [2.183, 6.984, 5.888], [3.866, 6.94, 7.928], [1.747, 2.155, 9.782], [9.89, 8.575, 9.558], [2.178, 0.643, 11.916], [9.058, 6.115, 8.597], [2.816, 10.0, 10.893], [5.565, 9.463, 7.52], [1.804, 0.98, 8.644], [8.664, 5.563, 15.068], [3.583, 2.873, 5.865], [0.832, 9.074, 6.526], [9.134, 0.503, 12.987], [8.568, 6.41, 7.086], [1.995, 10.099, 9.497], [7.041, 9.083, 8.082], [3.903, 4.361, 8.162], [0.061, 6.73, 10.84], [1.005, 6.893, 8.199], [4.42, 4.039, 6.648], [9.868, 6.897, 6.197], [6.046, 7.719, 11.792], [5.669, 0.912, 10.936], [9.535, 0.22, 5.518], [8.294, 2.97, 8.147], [0.144, 2.353, 11.911], [4.305, 10.607, 10.641], [8.001, 0.454, 6.051], [0.483, 0.132, 6.253], [3.167, 1.306, 6.074], [6.786, 10.088, 5.313], [8.024, 4.979, 6.464], [2.042, 4.398, 13.338], [6.368, 5.14, 12.375], [11.044, 2.686, 15.255], [7.524, 7.674, 7.328], [7.779, 2.079, 5.872], [0.487, 0.898, 7.7], [6.995, 8.842, 9.638], [8.258, 7.141, 16.842], [7.997, 10.326, 7.58], [5.934, 3.531, 6.854], [3.774, 6.914, 6.284], [7.685, 2.38, 9.529], [1.646, 2.13, 11.415], [0.408, 9.004, 12.246], [7.532, 3.424, 6.796], [4.075, 6.248, 12.358], [3.947, 5.738, 9.035], [5.308, 9.598, 5.924], [4.627, 8.132, 5.572], [0.841, 7.464, 6.675], [4.285, 0.281, 5.506], [7.254, 3.753, 10.268], [6.355, 1.402, 9.52], [8.478, 8.39, 11.767], [9.142, 1.8, 12.049], [4.343, 5.45, 5.82], [10.274, 6.986, 9.233], [5.473, 6.234, 11.586], [8.716, 1.562, 10.483], [9.303, 8.215, 14.518], [2.444, 3.355, 12.13], [2.661, 5.862, 10.037], [6.608, 10.328, 11.721], [1.712, 0.873, 5.441], [9.275, 6.982, 15.523], [7.426, 3.504, 17.4], [4.695, 3.413, 20.407], [7.71, 10.353, 17.722], [3.053, 6.788, 16.815], [9.896, 8.659, 22.362], [1.916, 8.316, 16.803], [11.192, 3.408, 21.99], [3.281, 8.66, 20.889], [5.944, 3.408, 21.991], [7.416, 10.408, 20.599], [10.328, 9.794, 13.964], [0.755, 3.853, 14.175], [9.945, 6.907, 20.404], [10.728, 10.624, 18.429], [9.895, 1.661, 22.361], [11.192, 6.908, 21.989], [11.194, 10.407, 21.99], [8.529, 1.658, 20.886], [2.249, 3.42, 18.049], [1.656, 9.314, 14.99], [4.448, 6.686, 18.18], [8.742, 1.437, 18.763], [9.944, 10.407, 20.404], [4.646, 8.661, 22.365], [9.538, 3.372, 18.11], [3.473, 8.586, 18.738], [4.646, 5.165, 22.366], [3.28, 5.161, 20.89], [4.309, 10.429, 18.272], [0.767, 1.179, 14.583], [1.836, 5.158, 22.412], [4.646, 1.662, 22.364], [9.896, 5.16, 22.362], [2.167, 6.91, 20.601], [10.7, 7.066, 16.394], [9.946, 3.409, 20.403], [7.089, 8.658, 22.41], [3.556, 1.785, 18.822], [7.418, 3.408, 20.601], [5.639, 7.037, 16.243], [5.944, 10.408, 21.991], [5.638, 3.219, 18.375], [11.194, 4.569, 17.904], [7.088, 1.658, 22.412], [4.23, 3.423, 16.952], [2.167, 3.409, 20.602], [2.167, 10.41, 20.602], [8.53, 5.158, 20.886], [11.279, 2.046, 18.543], [3.279, 1.66, 20.89], [9.702, 7.09, 18.295], [5.956, 9.053, 18.053], [8.529, 8.659, 20.886], [7.06, 5.256, 16.308], [3.278, 4.464, 14.387], [6.022, 1.174, 18.064], [4.695, 10.41, 20.406], [5.943, 6.908, 21.99], [7.416, 6.908, 20.599], [4.696, 6.911, 20.406], [8.832, 5.26, 18.774], [4.206, 9.665, 16.196], [1.838, 8.659, 22.414], [9.773, 2.859, 16.18], [7.102, 9.816, 15.841], [2.597, 0.624, 15.438], [5.909, 5.286, 18.123], [3.362, 5.063, 18.836], [1.838, 1.658, 22.414], [2.176, 10.489, 17.348], [7.088, 5.157, 22.412], [8.627, 8.794, 18.815], [11.239, 8.539, 18.436], [1.932, 2.548, 16.173], [2.823, 8.455, 11.386], [1.602, 5.869, 12.776], [8.173, 2.914, 12.748], [5.534, 2.25, 11.885], [9.612, 10.372, 16.865], [4.118, 1.728, 14.764], [5.794, 8.771, 16.244], [5.962, 4.186, 15.057], [2.586, 6.704, 11.579], [4.414, 3.408, 15.156], [6.772, 3.532, 11.926]]}, "run_times": ["melt and quench of 2 cells with the learned potential PET-MAD, 64 runs (156 atoms): 2,518 to 5,607 s each on 4 vCPUs (AMD EPYC, Intel Xeon).", "r²SCAN relaxation, 128 runs (156 atoms): 89 to 1,239 s each on 16 vCPUs (AMD EPYC, Intel Xeon).", "HSE06 single point, 3 runs (156 atoms): 444 to 1,556 s each on 16 vCPUs (AMD EPYC, Intel Xeon)."]}